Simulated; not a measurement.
{"fragment": "Co(CO)3(NO)", "formula": "CoC3NO4", "covered_by": "CO*, 4 in the cell, or 4.4 a nm²", "face": "CoAl(110)", "about": "Part of a network of reactions for the thermal atomic layer deposition of CoAl on itself. The slab was cut from the crystal at rev-vdW-DF2's lattice (a = 2.839 Å), and is 6.2 Å thick, with its lowest 50% of atoms held and Al and Co outermost. It's the face that NiAl and RhAl have lowest in rev-vdW-DF2, and its surface energy is 5% above that of CoAl's own lowest, (210), at the middle of the film's range of chemical potentials. In rev-vdW-DF2's tests of this slab with Cl, CO and an adatom, a finer k-mesh than the energies' moved an energy of adsorption by up to 0.02 eV (0.8%), a wider cell (where the site was the same) by 0.006 eV (0.3%), and more held layers by 0.04 eV (1.9%), where the percentages are of those energies' mean size. The clean slab has no moment in rev-vdW-DF2, but r²SCAN+rVV10 has a magnetic state that is 41 meV an atom lower, which isn't used.", "method": "Plane-wave PAW DFT in our DFT code. rev-vdW-DF2 made the structures and vibrations, from starts that learned potentials proposed, and r²SCAN+rVV10, optB88-vdW and RPBE are single points on those structures. optB88-vdW is close kin to rev-vdW-DF2, so their agreement shows little. RPBE has no dispersion, so it binds large fragments too weakly, to the slab and to each other. A star marks what is adsorbed. Energies are electronic, with no zero-point energy unless they say so. PET-MAD ran with D3 dispersion. The slab is Al32Co32, with its lowest 32 atoms held, in a cell of 0.91 nm² by 25 Å, with a dipole correction. Its k-mesh is 2×2 shifted for structures and 3×3 shifted for energies, which are extrapolated from a Gaussian smearing of 0.2 eV. Each energy had a search for lower electronic states. rev-vdW-DF2's also tested for a magnet, and the other methods have spin only where it found one. In a bond or a structure the slab's atoms are marked (s) and the layer's (l), and z is from the slab's highest atom under the layer alone. Atoms count as bonded within 1.22 times the sum of their covalent radii plus 0.1 Å, and hollows of different stacking aren't told apart. Wavenumbers are with the slab held still, so by the reduced mass the stretch of a bond to one of its atoms is too low, by up to about half where that atom is much the lighter. The layer is held still too, so the stretch of a heavy atom's bond to one of its light atoms can be several times too low. The layer's copies are spectators, and whatever the equation names is added to them. Every structure has that same count, which stay whole on the slab but are arranged anew, and its energy is taken against the layer alone, as its own search arranged it, which needn't be the lowest way. What is added can squeeze the spectators into the rest of a small cell, which can cost more than on a wide face at this coverage. Only a metal atom that is added, bare or in a complex, may bond to spectators, and not if one of its ligands is their like. Any other bond to one counts as another species, and so as another step. Whether such a layer would form, or last at a process's temperature, isn't tested here.", "the_layer_alone_in_rev-vdW-DF2": {"copies_by_their_bonds": {"C to 1 Co": 4}}, "known_errors": ["Against 9 binding energies of H, O and small molecules on Ru, Rh and Ir, derived from measurements, the mean absolute error was 0.33 eV (29% of the mean size) in rev-vdW-DF2, 0.49 (43%) in r²SCAN+rVV10, 0.33 (29%) in optB88-vdW and 0.29 (25%) in RPBE. In rev-vdW-DF2, all of them were too strong. RPBE's error is mostly that of NH₃ and two alkanes, which it binds too weakly or not at all. In rev-vdW-DF2, 7 differences between them of over 0.2 eV (0.61 on average) were 25% off, and 100% had the right sign. So rev-vdW-DF2 missed our pass mark (0.2 eV and 25%, with differences under 50% off and 85% right in sign). Trends between faces are barely tested. No measured case had a halogen, a precursor or a large ligand, or was on Mo or a compound.", "In all 26 whole reactions that were checked against tabulated enthalpies (of metal halides, carbonyls and RuO₄), all four methods put the way from the gaseous precursor to the film too far uphill, by a mean 1.6 to 1.9 eV a molecule (47% to 57% of the mean size). Their spread doesn't show this error, and how it's shared among the steps is unknown.", "That check is of clean faces. Among spectators only two values were checked, water's binding among O on Ru and CO's barrier to burning among O on Rh (with 0.44 of a layer, against the measured 0.5), and the mean absolute error was 0.18 eV (20% of the mean size) in rev-vdW-DF2, 0.33 (37%) in r²SCAN+rVV10, 0.18 (21%) in optB88-vdW and 0.27 (30%) in RPBE. These are too few for a pass.", "A lower arrangement may exist. A fragment that is no step's reactant has seldom had such a start.", "Of 161 random states and tops on covered faces, a search twice as long from another seed found one lower by over 0.1 eV for 29 (18%), by 1.12 eV at most, and only a higher one for 25. It found one for 1 of the 2 that had none.", "In 14 random cases with no spin in the narrower cells, VASP's r²SCAN+rVV10 gave the saddles' heights over their two ends within 0.008 eV of this program's on average (1.0% of their mean size), and 0.04 eV at worst."], "search": "The learned potential PET-MAD relaxed 56 starts, and then 32 changes to the lowest. The starts brought the free molecule down onto the layer or into a hole in it, or took its poses from the clean face, so a lower form may lie behind a barrier. Some were set aside, as it broke up (2 starts). Another learned potential relaxed the lowest again. DFT relaxed 5 of the proposed structures.", "reaction": "Co(CO)3(NO)(g) → Co(CO)3(NO)*", "its_energy_eV": {"covered": {"rev-vdW-DF2": -2.62, "r²SCAN+rVV10": -3.18, "optB88-vdW": -2.63, "RPBE": -0.53, "range": "2.65 eV, 118% of their mean size (0.56 eV without RPBE)", "signs": "agree"}, "clean": {"rev-vdW-DF2": -2.85, "r²SCAN+rVV10": -3.2, "optB88-vdW": -2.87, "RPBE": -1.1}}, "rise_from_the_clean_face_eV": {"rev-vdW-DF2": 0.23, "r²SCAN+rVV10": 0.02, "optB88-vdW": 0.24, "RPBE": 0.56, "range": "0.54 eV, 206% of their mean size (0.22 eV without RPBE)", "signs": "too near zero to tell"}, "entrance": "PET-MAD pressed the molecule through the layer onto the slab and lifted it off in several ways, and DFT relaxed only the highest point of the lowest one or two, with the height of its centre held and springs that keep its bonds from stretching far, which can raise it. A point whose layer then moved by over 0.8 Å is passed over, so the easiest way in may be lower. It lay 5.1 Å from the slab, and at -0.15 eV against the free molecule in rev-vdW-DF2. So no clear barrier over the gas was seen, but the potential may hide one further in.", "in_rev-vdW-DF2": {"bonded": "Co to 2 Al and 2 Co; C to 1 Al and 1 Co; O to 1 Al (×2); N to 1 Al and 1 Co", "bonded_on_the_clean_face": "Co to 2 Al and 2 Co; C to 1 Co; N to 1 Al and 1 Co; O to 1 Al and 1 Co", "bonds_to_the_slab_Å": {"Co1–Co(s)": [2.56, 2.63], "Co1–Al(s)": [2.9, 2.92], "C6–Co(s)": [1.8], "C6–Al(s)": [2.31], "O7–Al(s)": [2.05], "N8–Co(s)": [1.75], "N8–Al(s)": [2.39], "O9–Al(s)": [1.98]}, "own_bonds_Å": {"Co1–C2": 1.79, "C2–O3": 1.15, "Co1–C4": 1.78, "C4–O5": 1.15, "Co1–C6": 1.89, "C6–O7": 1.25, "Co1–N8": 1.84, "N8–O9": 1.28}, "bader_charge_e": -1.57, "bader_charges_e": {"Co1": 0.56, "C2": 0.96, "O3": -1.08, "C4": 0.96, "O5": -1.08, "C6": 0.38, "O7": -1.23, "N8": -0.37, "O9": -0.67}, "work_function_eV": {"the_layer_alone": 5.67, "with_it": 5.69}, "to_the_nearest_spectators_Å": ["O9–C(l) 2.82", "O9–C(l) 2.85", "O7–C(l) 2.97"], "structure_Å": "Co1 0.00 0.00 2.09; C2 -0.83 1.00 3.32; O3 -1.27 1.56 4.22; C4 0.67 -1.24 3.17; O5 1.02 -2.04 3.92; C6 -1.54 -0.96 1.56; O7 -2.67 -1.25 2.02; N8 1.50 0.92 1.56; O9 2.71 1.05 1.98; Al(s) -1.60 1.28 0.00; Al(s) 1.64 -1.11 -0.04; Co(s) 0.86 1.33 -0.01; Co(s) -0.81 -1.10 -0.08; Al(s) -3.31 -1.06 0.08; Al(s) 3.38 1.29 0.13; C(l) 4.02 -1.43 1.67; C(l) 2.63 3.89 1.68; C(l) -4.10 1.34 1.70"}, "doubts": ["Some of these results are doubtful; see the notes after them."], "notes_on_the_results": {"doubts": ["In rev-vdW-DF2 3 of 6 starts of Co(CO)3(NO)* on the clean face didn't stay as they were. The lowest of those became CoN(CO)3* + O*, 1.91 eV below the given state, which may be short-lived.", "The layer alone had the program's warning on its electronic state: unconfirmed nonmagnetic state."]}, "run_times": ["a search for a fragment's layers with the learned potential PET-MAD (92 atoms): 2,304 s on 16 vCPUs (AMD EPYC).", "anneals by molecular dynamics, and relaxations with a learned potential, and not DFT (72 atoms): 112 s on one shared H100.", "relaxations with a learned potential, and not DFT, 2 runs (72 to 81 atoms): 1 to 2 s each on one shared H100.", "rev-vdW-DF2 relaxation of a slab in our DFT code, 9 runs (72 to 81 atoms): 60 to 674 s each on 16 vCPUs (AMD EPYC, Intel Xeon).", "rev-vdW-DF2 single point on a slab in our DFT code, with a search for lower electronic states, 8 runs (72 to 81 atoms): 18 to 1,048 s each on 16 vCPUs (AMD EPYC, Intel Xeon).", "a search for a fragment's poses with the learned potential PET-MAD (73 atoms): 1,857 s on 16 vCPUs (AMD EPYC).", "a search for a fragment's poses among spectators with the learned potential PET-MAD (81 atoms): 744 s on 16 vCPUs (Intel Xeon).", "r²SCAN+rVV10 single point on a slab in our DFT code, with a search for lower electronic states, 4 runs (72 to 81 atoms): 86 to 147 s each on 16 vCPUs (AMD EPYC).", "optB88-vdW single point on a slab in our DFT code, with a search for lower electronic states, 4 runs (72 to 81 atoms): 31 to 121 s each on 16 vCPUs (AMD EPYC, Intel Xeon).", "RPBE single point on a slab in our DFT code, with a search for lower electronic states, 4 runs (72 to 81 atoms): 20 to 30 s each on 16 vCPUs (AMD EPYC).", "rev-vdW-DF2 force constants of an adsorbate by finite differences in our DFT code, 2 runs (81 atoms): 353 to 442 s each on 16 vCPUs (AMD EPYC, Intel Xeon).", "rev-vdW-DF2 relaxation with a molecule's height held in our DFT code, with the learned potential PET-MAD choosing the steps, 2 runs (81 atoms): 536 to 890 s each on 16 vCPUs (AMD EPYC, Intel Xeon)."]}